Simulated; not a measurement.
{"formula": "Sc3MoC3", "space_group": "Cmcm", "property": "plasma frequency and Fermi velocity", "method": {"name": "r²SCAN", "program": "The DFT code and BoltzTraP2 26.3.1", "known_error": "In our tests on 28 metals, its plasma frequencies missed the measured ones by 13% in the median and were mostly too high, most of all in the magnets Fe and FeSn, at 1.7 and 2.6 times the measured."}, "notes": ["BoltzTraP2 interpolated the bands from 456 irreducible k-points. The sums over the Fermi surface are at 300 K, without spin–orbit coupling. The plasma frequency is Drude's, unscreened. All electrons are taken to have one mean free path λ, which isn't calculated. Correlations that make electrons heavier are left out."], "values": {"plasma_frequency_eV": 2.45, "rms_fermi_velocity_1e5_m_per_s": 2.48, "resistivity_times_mean_free_path_1e-16_ohm_m2": 22.5, "lowest_plasma_frequency_eV": 1.93, "highest_plasma_frequency_eV": 3.23, "resistivity_times_mean_free_path_along_best_axis_1e-16_ohm_m2": 14.3, "resistivity_times_mean_free_path_along_worst_axis_1e-16_ohm_m2": 31.9}, "structure": {"cell": {"a": 8.603, "b": 9.635, "c": 4.742}, "sites": [["Sc", "4c", 0, 0.1113, 0.25], ["Sc", "8g", 0.2302, 0.381, 0.25], ["Mo", "4c", 0, 0.6759, 0.25], ["C", "4c", 0, 0.8745, 0.25], ["C", "8g", 0.223, 0.6208, 0.25]], "relaxed_in": "r²SCAN", "starting_structure": "a calculated one from the Alexandria database"}, "ground_state": {"method": "r²SCAN", "program": "dft", "energy_above_hull_meV_per_atom": 50, "magnetic_order": "none"}, "notes_on_the_results": {"notes": ["The plasma frequency is 3.23 eV along c, 1.98 along b and 1.93 along a, with a root mean square of 2.45. On their own k-mesh, these sums have 0.53 states per eV and atom at the Fermi level.", "The resistivity times λ is 14.3 × 10⁻¹⁶ Ω m² along c, 31.3 along b and 31.9 along a, with a harmonic mean of 22.5."]}, "run_times": {"this_property": ["r²SCAN single point with band energies, 5 runs (14 atoms, 216 k-points): from 8 s (bands at 75 k-points) to 20 s (bands at 456 k-points) on 16 vCPUs (AMD EPYC), summing to 77 s.", "BoltzTraP2, band interpolation and Boltzmann transport, 3 runs (14 atoms, 5 bands): from 2 s (75 irreducible k-points) to 3 s (456 irreducible k-points) on 4 vCPUs (AMD EPYC), summing to 8 s.", "Together these used 21 vCPU-minutes."]}}